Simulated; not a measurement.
{"formula": "C6H4LiNO3", "space_group": "C2/c", "property": "electric field gradients and quadrupole couplings", "method": {"name": "r²SCAN+rVV10", "program": "dft", "known_error": "In our tests on 74 crystals, 83 quadrupole couplings of various elements lay typically 10% from the measured ones, and within 25% four times in five, though small ones can be far off."}, "notes": ["The gradients are for atoms at rest. Vzz is the tensor's principal value of largest size. A coupling is the size of eQVzz/h, for the isotope's tabulated quadrupole moment Q (Stone, IAEA, INDC(NDS)-0833, 2021). A site's number counts its element's sites in the structure's order.", "Our tests had no ²H, and no ¹⁴N in a molecule. Where water or a CH₃, NH₃ or NH₄ group turns, a measured coupling is an average, and can be far smaller.", "The remaining notes are on the crystal's structure and ground state.", "The gap in r²SCAN+rVV10 is typically 20 to 30% too narrow, by our tests."], "values": {"sites": {"Li": {"Vzz_1e21_V_per_m2": -0.078, "asymmetry": 0.37, "isotope": "7Li", "quadrupole_coupling_size_MHz": 0.075, "highest_NQR_line_MHz": 0.039}, "C1": {"Vzz_1e21_V_per_m2": -2.67, "asymmetry": 0.05}, "C2": {"Vzz_1e21_V_per_m2": -3.11, "asymmetry": 0.14}, "C3": {"Vzz_1e21_V_per_m2": 3.56, "asymmetry": 0.23}, "C4": {"Vzz_1e21_V_per_m2": 3.28, "asymmetry": 0.11}, "C5": {"Vzz_1e21_V_per_m2": 3.61, "asymmetry": 0.21}, "C6": {"Vzz_1e21_V_per_m2": 2.7, "asymmetry": 0.26}, "O1": {"Vzz_1e21_V_per_m2": 26.1, "asymmetry": 0.45, "isotope": "17O", "quadrupole_coupling_size_MHz": 16.1, "highest_NQR_line_MHz": 4.66}, "O2": {"Vzz_1e21_V_per_m2": -12.7, "asymmetry": 0.66, "isotope": "17O", "quadrupole_coupling_size_MHz": 7.84, "highest_NQR_line_MHz": 2.19}, "O3": {"Vzz_1e21_V_per_m2": -13.6, "asymmetry": 0.47, "isotope": "17O", "quadrupole_coupling_size_MHz": 8.44, "highest_NQR_line_MHz": 2.44}, "N": {"Vzz_1e21_V_per_m2": 3.43, "asymmetry": 0.14, "Vzz_axis": "towards a neighbouring O", "isotope": "14N", "quadrupole_coupling_size_MHz": 1.7, "highest_NQR_line_MHz": 1.33}, "H1": {"Vzz_1e21_V_per_m2": 2.89, "asymmetry": 0.09, "isotope": "2H", "quadrupole_coupling_size_MHz": 0.199, "highest_NQR_line_MHz": 0.154}, "H2": {"Vzz_1e21_V_per_m2": 2.59, "asymmetry": 0.1, "isotope": "2H", "quadrupole_coupling_size_MHz": 0.179, "highest_NQR_line_MHz": 0.139}, "H3": {"Vzz_1e21_V_per_m2": 2.89, "asymmetry": 0.03, "isotope": "2H", "quadrupole_coupling_size_MHz": 0.2, "highest_NQR_line_MHz": 0.151}, "H4": {"Vzz_1e21_V_per_m2": 2.68, "asymmetry": 0.05, "isotope": "2H", "quadrupole_coupling_size_MHz": 0.186, "highest_NQR_line_MHz": 0.142}}}, "structure": {"cell": {"a": 15.767, "b": 8.467, "c": 10.759, "beta": 123.04}, "sites": [["Li", "8f", 0.052, 0.0649, 0.4436], ["C", "8f", 0.0779, 0.328, 0.9926], ["C", "8f", 0.1191, 0.3803, 0.2341], ["C", "8f", 0.1503, 0.0299, 0.7785], ["C", "8f", 0.1737, 0.3709, 0.0323], ["C", "8f", 0.2155, 0.4234, 0.2769], ["C", "8f", 0.2449, 0.4209, 0.1761], ["O", "8f", 0.0398, 0.2931, 0.4463], ["O", "8f", 0.0867, 0.005, 0.6422], ["O", "8f", 0.1329, 0.0168, 0.8785], ["N", "8f", 0.0509, 0.3342, 0.0924], ["H", "8f", 0.0192, 0.2849, 0.8845], ["H", "8f", 0.0917, 0.3744, 0.3072], ["H", "8f", 0.1932, 0.3635, 0.9505], ["H", "8f", 0.2324, 0.0405, 0.6091]], "relaxed_in": "r²SCAN+rVV10", "starting_structure": "a measured one from the Crystallography Open Database"}, "ground_state": {"method": "r²SCAN+rVV10", "program": "dft", "energy_above_hull_meV_per_atom": 313, "magnetic_order": "none"}, "notes_on_the_results": {"notes": ["Among the atoms of N, Vzz lies along 2 different directions.", "By Löwdin's projections, N's p orbital along the axis of Vzz holds 1.03 electrons, and the two across it 1.25 each on average. These counts move charge from anions to cations, so they compare only between sites with like neighbours, and to about 0.03 electron. In our tests such counts followed large changes of a gradient, but not always those of about 10%."]}, "run_times": {"this_property": ["r²SCAN+rVV10 single point with electric field gradients (60 atoms, 72 k-points): 26 s on 16 vCPUs (AMD EPYC).", "r²SCAN+rVV10 single point (60 atoms, 72 k-points): 35 s on 16 vCPUs (AMD EPYC).", "Together these used 16 vCPU-minutes."]}}